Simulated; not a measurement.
{"formula": "Ag6Si2O7", "space_group": "C2/m", "property": "relaxed structure and formation energy", "method": {"name": "r²SCAN", "program": "dft", "known_error": "On oxides and halides in our tests, it missed measured formation enthalpies by 0.07 eV per atom and volumes by 1% on average. Its competing phases and elements may have used any of our builds. Put on one zero, their energies agreed within 0.13 meV per atom in nine of ten, but about one magnetic run in fifty ended in another state."}, "notes": ["The hull is built from a list of measured and predicted phases of these elements, in the same method. Most of those were relaxed by a learned potential and then loosely by DFT, which in a few left the potential's cell as it was.", "In our tests the cohesive energies of 22 transition metals missed by 0.4 eV per atom on average, and a compound carries its elements' errors in proportion.", "A label such as Ag1 counts that element's sites, in the structure's order.", "The formation energy is relative to fcc Ag, diamond Si and O₂ molecules.", "r²SCAN puts Cu's and Ag's filled d levels too high, so such a compound's gap is typically 0.8 to 1.5 eV too narrow, and can close."], "caution": "Some of these results are doubtful; see the notes after them.", "values": {"formation_energy_eV_per_atom": -1.282, "energy_above_hull_meV_per_atom": 23, "cohesive_energy_eV_per_atom": 4.38, "band_gap_eV": 0.51, "gap_is_direct": true, "least_direct_gap_eV": 0.51, "density_g_per_cm3": 6.35, "volume_Å3_per_atom": 14.21, "magnetic_order": "none", "dimensions_of_bonding": 3, "is_polar": false, "nearest_neighbours_Å": {"Si–O": 1.62, "Ag–O": 2.05}, "neighbours": {"Ag1": "2 O at 2.05 and 2.07 Å (179° apart), 3 Ag (2 at 2.95 and 1 at 3.17 Å) and 1 Si at 3.07 Å", "Ag2": "3 O (1 at 2.15, 1 at 2.17 and 1 at 2.45 Å, the nearest two 165° apart) and 2 Ag at 2.83 and 2.99 Å [AgO₃, with angles of 85, 106 and 165°]", "Ag3": "4 O at 2.29 to 2.53 Å and 5 Ag at 2.77 to 3.23 Å", "Ag4": "5 O (2 at 2.20 to 2.26 and 3 at 2.69 to 3.09 Å, the nearest two 173° apart), 4 Ag at 2.83 to 3.17 Å and 2 Si at 3.16 and 3.25 Å [3 more O at 3.41 to 3.51 Å]", "Ag5": "4 O at 2.24 to 2.47 Å and 1 Ag at 3.09 Å [AgO₄, with angles of 80 to 132°]", "Si1, Si2 and Si3": "4 O at 1.62 to 1.66 Å [SiO₄ tetrahedron, angles 105 to 113°]", "O1": "2 Si at 1.62 Å (180° apart)", "O2": "2 Si at 1.64 and 1.66 Å (136° apart) and 2 Ag at 2.69 Å", "O3": "1 Si at 1.66 Å and 4 Ag (2 at 2.26 and 2 at 2.53 Å)", "O4 and O5": "1 Si at 1.63 to 1.64 Å and 3 Ag (1 at 2.05 to 2.07 and 2 at 2.42 to 2.47 Å)", "O6 and O8": "1 Si at 1.62 to 1.64 Å and 3 Ag at 2.15 to 2.45 Å", "O7": "1 Si at 1.63 Å and 4 Ag (3 at 2.20 to 2.41 and 1 at 2.90 Å)"}, "shortest_distances_of_other_pairs_Å": {"Si–Si": 3.07}, "lowest_mixture_of_other_formulas": [{"formula": "Ag4SiO4", "space_group": "P4_2/n", "share_of_atoms": 0.9, "formation_energy_eV_per_atom": -1.114, "structure_is_from": "the Materials Project"}, {"formula": "SiO2", "space_group": "P3_221", "share_of_atoms": 0.1, "formation_energy_eV_per_atom": -3.021, "structure_is_from": "the Materials Project"}], "energy_above_that_mixture_meV_per_atom": 23}, "measured": ["Measured at an unlisted temperature: a = 12.725 Å, b = 9.714 Å, c = 10.730 Å and β = 106.80° (Heidebrecht and Jansen, Zeitschrift für anorganische und allgemeine Chemie, 1991; COD 1509639). The relaxed volume is 0.8% larger. In the measured cell, the relaxed fractional coordinates put every atom within 0.15 Å of its measured place.", "Measured on Ag6Si2O7 (monoclinic, P2/c): density 6.58 g/cm³ (single crystal).", "Measured: volume 14.11 Å³/atom (diffraction)."], "structure": {"cell": {"a": 12.829, "b": 9.782, "c": 10.599, "beta": 105.9}, "sites": [["Ag", "4i", 0.4616, 0, 0.6298], ["Ag", "8j", 0.0065, 0.1529, 0.342], ["Ag", "8j", 0.0812, 0.3585, 0.1442], ["Ag", "8j", 0.1853, 0.1795, 0.8666], ["Ag", "8j", 0.2253, 0.3253, 0.6252], ["Si", "4i", 0.1052, 0, 0.1267], ["Si", "4i", 0.1997, 0, 0.6136], ["Si", "4i", 0.344, 0, 0.1244], ["O", "2a", 0, 0, 0], ["O", "4i", 0.2097, 0, 0.0651], ["O", "4i", 0.2482, 0, 0.7758], ["O", "4i", 0.2978, 0, 0.5423], ["O", "4i", 0.373, 0, 0.2842], ["O", "8j", 0.1103, 0.1363, 0.2144], ["O", "8j", 0.1131, 0.3613, 0.9307], ["O", "8j", 0.1253, 0.1367, 0.5665]], "relaxed_in": "r²SCAN", "before_relaxation": {"source": "a measured one from the Crystallography Open Database", "space_group": "C2/m", "cell": {"a": 12.725, "b": 9.714, "c": 10.73, "beta": 106.8}, "sites": [["Ag", "4i", 0.4609, 0, 0.6289], ["Ag", "8j", 0.0171, 0.1565, 0.3499], ["Ag", "8j", 0.0836, 0.355, 0.1369], ["Ag", "8j", 0.1805, 0.1747, 0.8689], ["Ag", "8j", 0.2229, 0.3302, 0.6183], ["Si", "4i", 0.1047, 0, 0.1271], ["Si", "4i", 0.1993, 0, 0.6206], ["Si", "4i", 0.3441, 0, 0.1284], ["O", "2a", 0, 0, 0], ["O", "4i", 0.2097, 0, 0.0675], ["O", "4i", 0.2526, 0, 0.7815], ["O", "4i", 0.2961, 0, 0.5477], ["O", "4i", 0.3714, 0, 0.2852], ["O", "8j", 0.1111, 0.1357, 0.2138], ["O", "8j", 0.1113, 0.3619, 0.9254], ["O", "8j", 0.1245, 0.138, 0.5754]]}}, "notes_on_the_results": {"notes": ["DFT reaches this structure both by itself and after a learned potential has taken the relaxation's first steps. No distortion of lower symmetry was looked for, except any that an order of spins or orbitals brings, so the crystal may be unstable against one.", "With a gap as narrow as this crystal's, r²SCAN can put the wrong valley lowest, as it does in Ge.", "Its formula gives only the ratio of its atoms. Judged by their distances, some form Si4O13 and SiO4 groups.", "In a separate calculation of its elastic constants at 0 K, a strain lowered the structure's energy, so it came out mechanically unstable. These values are for it undistorted.", "Through its 2 to 5 O, each Ag shares edges with 0 to 3 Ag and 0 to 2 Si, and corners with 4 to 7 Ag (Ag–O–Ag 62 to 155°) and 2 to 4 Si. Through its 4 O, Si1 shares corners with 8 Ag and 2 Si (Si–O–Si 136 to 180°). Through its 4 O, Si2 shares edges with 2 Ag, and corners with 11 Ag. Through its 4 O, Si3 shares edges with 2 Ag, and corners with 9 Ag and 1 Si (Si–O–Si 136°).", "Another structure of this formula, a measured one (COD 2105377) in space group P2/c, lies 3 meV per atom below the crystal, which counts as a tie, and its volume is about 6% smaller.", "The relaxed crystal is itself among the listed phases, one from the Materials Project, and the Materials Project or the COD lists a sample in its space group.", "No lower state came from starting with parallel or opposed spins.", "The band gap is direct, at Γ."]}, "run_times": {"relaxation_and_ground_state": ["The learned potential PET-MAD, first guess at the structure, which DFT may not use (45 atoms): 15 s on 4 vCPUs (Intel Xeon).", "r²SCAN single point, 7 runs (45 atoms): from 9 s (18 k-points, light settings) to 33 s (64 k-points) on 16 vCPUs (AMD EPYC), summing to 3.1 min.", "r²SCAN relaxation, 2 runs (45 atoms): 24 s (18 k-points, 6 steps) and 49 s (30 k-points, 7 steps) on 16 vCPUs (AMD EPYC).", "r²SCAN single point with band energies, 2 runs (45 atoms, 45 k-points): 22 s (bands at 5 k-points) and 67 s (bands at 77 k-points) on 16 vCPUs (AMD EPYC).", "Together these used 94 vCPU-minutes."]}}